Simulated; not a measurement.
{"formula": "BaIn3Ge2", "space_group": "C2/m", "property": "electric field gradients and quadrupole couplings", "method": {"name": "r²SCAN", "program": "dft", "known_error": "In our tests on 74 crystals, 83 quadrupole couplings of various elements lay typically 10% from the measured ones, and within 25% four times in five, though small ones can be far off."}, "notes": ["The gradients are for atoms at rest. Vzz is the tensor's principal value of largest size. A coupling is the size of eQVzz/h, for the isotope's tabulated quadrupole moment Q (Stone, IAEA, INDC(NDS)-0833, 2021). A site's number counts its element's sites in the structure's order.", "Spin–orbit coupling is left out, which can move the gradients at and beside In. In our tests it moved some heavy elements' by next to nothing, and Bi's in Bi₂Se₃ by over half."], "caution": "Some of these results are doubtful; see the notes after them.", "values": {"sites": {"Ba": {"Vzz_1e21_V_per_m2": 3.55, "asymmetry": 0.86, "isotope": "137Ba", "quadrupole_coupling_size_MHz": 20.3, "highest_NQR_line_MHz": 11.3}, "In1": {"Vzz_1e21_V_per_m2": 8.34, "asymmetry": 0.47, "Vzz_axis": "at 74° to its shortest bond (to Ge)", "isotope": "115In", "quadrupole_coupling_size_MHz": 156, "highest_NQR_line_MHz": 25.5}, "In2": {"Vzz_1e21_V_per_m2": -8.7, "asymmetry": 0.48, "Vzz_axis": "towards a neighbouring Ge", "isotope": "115In", "quadrupole_coupling_size_MHz": 162, "highest_NQR_line_MHz": 26.6}, "In3": {"Vzz_1e21_V_per_m2": 14.8, "asymmetry": 0.26, "Vzz_axis": "at 85° to its shortest bond (to Ge)", "isotope": "115In", "quadrupole_coupling_size_MHz": 276, "highest_NQR_line_MHz": 45.8}, "Ge1": {"Vzz_1e21_V_per_m2": 4.78, "asymmetry": 0.24, "isotope": "73Ge", "quadrupole_coupling_size_MHz": 22.6, "highest_NQR_line_MHz": 3.75}, "Ge2": {"Vzz_1e21_V_per_m2": 6.09, "asymmetry": 0.3, "isotope": "73Ge", "quadrupole_coupling_size_MHz": 28.8, "highest_NQR_line_MHz": 4.77}}}, "structure": {"cell": {"a": 17.766, "b": 4.361, "c": 9.579, "beta": 117.08}, "sites": [["Ba", "4i", 0.1177, 0, 0.1355], ["In", "4i", 0.0454, 0, 0.6639], ["In", "4i", 0.3109, 0, 0.1244], ["In", "4i", 0.3438, 0, 0.5347], ["Ge", "4i", 0.2119, 0, 0.6669], ["Ge", "4i", 0.4844, 0, 0.1933]], "relaxed_in": "r²SCAN", "starting_structure": "a calculated one from the Alexandria database"}, "ground_state": {"method": "r²SCAN", "program": "dft", "energy_above_hull_meV_per_atom": 118, "magnetic_order": "none"}, "notes_on_the_results": {"notes": ["By Löwdin's projections, In1's p orbital along the axis of Vzz holds 0.55 electrons, and the two across it 0.63 each on average; In2's p orbital along the axis of Vzz holds 0.61 electrons, and the two across it 0.53 each on average; In3's p orbital along the axis of Vzz holds 0.42 electrons, and the two across it 0.60 each on average. These counts move charge from anions to cations, so they compare only between sites with like neighbours, and to about 0.03 electron. In our tests an imbalance of under 0.2 electron followed the gradient poorly.", "At Ba, Ge1 and Ge2, a coarser mesh of k-points may change the gradient by up to a quarter, or by 0.04 × 10²¹ V/m² where it is small.", "Where the asymmetry is near 1, Vzz's sign and axis say little."]}, "run_times": {"this_property": ["r²SCAN single point with electric field gradients, 2 runs (12 atoms): 20 s (288 k-points) and 59 s (640 k-points) on 16 vCPUs (Intel Xeon).", "r²SCAN single point (12 atoms, 288 k-points): 40 s on 16 vCPUs (Intel Xeon).", "Together these used 32 vCPU-minutes."]}}